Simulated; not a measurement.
{"material": "amorphous Dy₀.₇Mg₀.₃O₁.₃₅ on GaN", "family": "amorphous insulators on GaN and silicon carbide", "design": {"channel": "GaN", "host": "Dy", "guest": "Mg", "share": 0.3, "nitrogen": 0}, "what": "one cell of amorphous Dy₀.₇Mg₀.₃O₁.₃₅", "formula": "Dy30Mg13O58", "method": "Quenched from the melt with the learned potential PET-MAD, which also gave the vibrations, and relaxed with its cell in r²SCAN (our DFT code). The gap with vibrations is from one snapshot, so its difference from the gap at rest is noisy. A gap is at Γ. It passes over one filled level for every 20 anions, and up to as many empty ones that are spread over fewer than ten atoms. The optical permittivity is from r²SCAN in VASP.", "check_against_measurements": {"summary": "Barriers for holes were compared with 18 photoemission values from three groups, mostly of simple oxides on GaN. A change of insulator within one group's values was 0.63 eV off, against 1.03 eV for predicting no change, but among the metal oxides alone it was hardly better than predicting no change. Barriers for electrons failed the same check (1.6 eV off, no better than no change), and oxynitrides, the interface's own dipole and the other properties are unchecked.", "properties": {"barrier for holes": {"bar": "missed, with an error in a change of 0.63 eV, where 0.5 was allowed and predicting no change gives 1.03", "least_change_taken_as_resolved": "0.65 eV"}}, "failed": {"barrier for electrons": "an error in a change of 1.63 eV, against a bar of 0.50 and 1.60 for predicting no change"}}, "known_limit": "Against 12 measured cases on GaN and SiC, ten of this method's conduction edges were within about 0.8 eV, as often high as low. MgO's was about 3 eV too low, and that of an oxide of Al and Ti 1.5 eV too high. So a change in the barrier for electrons between insulators was no better than predicting none. Where our DFT code holds a lanthanide's 4f shell in the core, it uses pslibrary's PAW files with an added f projector. That projector was set by agreement with VASP, so a repeat in VASP isn't wholly independent.", "caveats": ["The learned potential treated Dy as Y. DFT has Dy with its 4f shell in the core, so the edges leave out any 4f levels.", "By our own rule, a cell is partly crystallised if its cations' strongest Bragg peak is over half a perfect crystal's. Glassy ones have 0.15 to 0.4 of it, and some lie between.", "The hybrid's gaps of these glasses can miss those of real films by about 2 eV either way. Silica's is 9.9 eV against a measured 8.9 (Afanas'ev and Stesmans, 2000), and MgO's barriers on GaN are 2.3 eV for holes and 0.1 for electrons, against a measured 1.2 and 2.8 (Supardan and colleagues, 2019)."], "quench_ps": 13.8, "partly_crystallised": false, "density_g_cm3": 7.062, "optical_permittivity_zz": 3.593, "gap_ev": {"r2scan": 3.874, "hse06": 4.835, "dielectric_dependent_pbe0": 5.82, "dielectric_dependent_pbe0_with_vibrations": 5.611}, "cations": {"Dy": {"anions_around": 6.233, "median_bond_angstrom": 2.277}, "Mg": {"anions_around": 4.538, "median_bond_angstrom": 1.998}}, "largest_force_left_ev_angstrom": 0.017, "structure_from_learned_potential": {"lattice_angstrom": [[11.37, 0.0, 0.0], [0.0, 11.37, 0.0], [0.0, 0.0, 11.37]], "sites_fractional": [["Dy", 0.0959, 0.0846, 0.6005], ["Dy", 0.9894, 0.6892, 0.9598], ["O", 0.5712, 0.9974, 0.3821], ["Mg", 0.5482, 0.9368, 0.2272], ["Dy", 0.3315, 0.887, 0.0566], ["O", 0.7002, 0.4066, 0.4498], ["O", 0.8922, 0.6171, 0.1138], ["Dy", 0.2921, 0.4028, 0.106], ["O", 0.3301, 0.4708, 0.9333], ["O", 0.7947, 0.8532, 0.442], ["Dy", 0.9934, 0.7886, 0.4308], ["O", 0.5821, 0.708, 0.6546], ["O", 0.161, 0.682, 0.3395], ["Mg", 0.8377, 0.5088, 0.4741], ["Dy", 0.0274, 0.3968, 0.9662], ["Dy", 0.8375, 0.1574, 0.0592], ["Mg", 0.8466, 0.992, 0.5616], ["Mg", 0.0823, 0.3826, 0.4795], ["O", 0.9605, 0.093, 0.2077], ["O", 0.3235, 0.7347, 0.759], ["Dy", 0.6293, 0.0127, 0.7621], ["O", 0.9043, 0.6142, 0.3653], ["O", 0.3818, 0.8801, 0.2592], ["O", 0.4973, 0.9661, 0.6229], ["O", 0.4611, 0.5264, 0.7322], ["Mg", 0.1987, 0.6312, 0.5004], ["O", 0.2097, 0.0393, 0.1236], ["O", 0.1026, 0.2186, 0.4692], ["Dy", 0.9679, 0.5631, 0.6978], ["O", 0.1292, 0.307, 0.8308], ["Dy", 0.5644, 0.4951, 0.3219], ["Dy", 0.8211, 0.0003, 0.3076], ["O", 0.3177, 0.0148, 0.9017], ["Dy", 0.7737, 0.7096, 0.2529], ["Dy", 0.3858, 0.0227, 0.4398], ["O", 0.2075, 0.47, 0.5587], ["O", 0.5174, 0.1632, 0.809], ["O", 0.574, 0.4992, 0.9488], ["O", 0.7069, 0.7005, 0.8976], ["Dy", 0.2488, 0.4415, 0.753], ["Dy", 0.6152, 0.8357, 0.5072], ["O", 0.9437, 0.7538, 0.7792], ["O", 0.7534, 0.0412, 0.9165], ["O", 0.7744, 0.1301, 0.4784], ["Dy", 0.3601, 0.3372, 0.468], ["Mg", 0.3607, 0.1288, 0.1709], ["O", 0.9019, 0.8606, 0.9926], ["O", 0.7012, 0.8751, 0.183], ["O", 0.4577, 0.5109, 0.4856], ["Mg", 0.1263, 0.7586, 0.7324], ["Dy", 0.0417, 0.9358, 0.1105], ["O", 0.7661, 0.9026, 0.6846], ["Dy", 0.3676, 0.7067, 0.3233], ["Dy", 0.7571, 0.516, 0.003], ["O", 0.9393, 0.4077, 0.5702], ["O", 0.1294, 0.5982, 0.8198], ["Dy", 0.0495, 0.5659, 0.2364], ["O", 0.6553, 0.575, 0.166], ["O", 0.9436, 0.8435, 0.2507], ["Dy", 0.706, 0.8698, 0.9939], ["O", 0.477, 0.1888, 0.501], ["O", 0.3976, 0.5419, 0.2114], ["O", 0.9128, 0.111, 0.6844], ["O", 0.369, 0.2363, 0.0298], ["O", 0.2878, 0.0632, 0.6043], ["O", 0.068, 0.6915, 0.5838], ["O", 0.8514, 0.3409, 0.03], ["Dy", 0.9347, 0.9598, 0.8218], ["Mg", 0.5008, 0.5814, 0.0811], ["Dy", 0.5136, 0.6846, 0.846], ["Mg", 0.4577, 0.1034, 0.9545], ["O", 0.1226, 0.9335, 0.74], ["O", 0.794, 0.5991, 0.6182], ["O", 0.6691, 0.3515, 0.7119], ["Mg", 0.249, 0.6353, 0.9542], ["O", 0.133, 0.5365, 0.0625], ["O", 0.907, 0.5227, 0.8761], ["O", 0.1148, 0.4013, 0.3088], ["O", 0.157, 0.7903, 0.0198], ["O", 0.0066, 0.0773, 0.9626], ["Dy", 0.6221, 0.2001, 0.3703], ["Dy", 0.1848, 0.153, 0.9525], ["Dy", 0.5042, 0.3626, 0.8334], ["Mg", 0.768, 0.7336, 0.7305], ["O", 0.2998, 0.1598, 0.3272], ["O", 0.487, 0.325, 0.3049], ["O", 0.5808, 0.7033, 0.3664], ["O", 0.4784, 0.0207, 0.0989], ["O", 0.334, 0.7475, 0.5042], ["O", 0.7182, 0.1359, 0.2122], ["Dy", 0.1135, 0.2001, 0.2747], ["Dy", 0.6177, 0.5066, 0.6112], ["O", 0.1347, 0.2839, 0.0915], ["Dy", 0.8139, 0.2655, 0.612], ["Mg", 0.4273, 0.1592, 0.6596], ["Dy", 0.3329, 0.9227, 0.7361], ["Mg", 0.4131, 0.652, 0.6175], ["O", 0.5412, 0.89, 0.873], ["O", 0.4086, 0.7098, 0.0133], ["O", 0.0006, 0.9719, 0.4828], ["O", 0.3697, 0.3151, 0.6802]]}, "structure_after_r2scan": {"lattice_angstrom": [[11.454, -0.041, -0.146], [-0.041, 10.999, -0.482], [-0.146, -0.482, 11.443]], "sites_fractional": [["Dy", 0.1125, 0.1078, 0.625], ["Dy", 0.9823, 0.6847, 0.9579], ["O", 0.5724, 0.9937, 0.386], ["Mg", 0.5477, 0.9213, 0.2312], ["Dy", 0.3224, 0.8927, 0.0715], ["O", 0.6933, 0.4014, 0.443], ["O", 0.8865, 0.6186, 0.1083], ["Dy", 0.287, 0.4031, 0.0851], ["O", 0.3209, 0.4653, 0.916], ["O", 0.7984, 0.8521, 0.4401], ["Dy", 0.9944, 0.7948, 0.4346], ["O", 0.5771, 0.707, 0.6531], ["O", 0.1591, 0.6813, 0.3439], ["Mg", 0.8343, 0.5022, 0.4669], ["Dy", 0.0199, 0.3737, 0.9504], ["Dy", 0.8399, 0.1642, 0.0786], ["Mg", 0.8523, 0.996, 0.5706], ["Mg", 0.0843, 0.3869, 0.4732], ["O", 0.9644, 0.0984, 0.2235], ["O", 0.3225, 0.7345, 0.7543], ["Dy", 0.6446, 0.0393, 0.7654], ["O", 0.9031, 0.6072, 0.3632], ["O", 0.3787, 0.8739, 0.2642], ["O", 0.516, 0.9801, 0.6191], ["O", 0.4596, 0.5217, 0.7254], ["Mg", 0.1979, 0.65, 0.5076], ["O", 0.1965, 0.0396, 0.1217], ["O", 0.153, 0.2306, 0.4824], ["Dy", 0.9682, 0.5776, 0.6905], ["O", 0.124, 0.2778, 0.8062], ["Dy", 0.5617, 0.4836, 0.3135], ["Dy", 0.8258, 0.0033, 0.3156], ["O", 0.3221, 0.9904, 0.909], ["Dy", 0.7723, 0.7052, 0.2542], ["Dy", 0.3836, 0.0176, 0.4293], ["O", 0.2101, 0.4862, 0.5585], ["O", 0.4977, 0.1588, 0.8119], ["O", 0.5671, 0.5069, 0.9436], ["O", 0.7028, 0.7019, 0.8946], ["Dy", 0.2303, 0.4328, 0.7434], ["Dy", 0.6194, 0.8381, 0.5111], ["O", 0.9363, 0.7592, 0.7851], ["O", 0.7508, 0.0546, 0.9292], ["O", 0.7822, 0.1321, 0.4872], ["Dy", 0.3405, 0.3268, 0.4723], ["Mg", 0.4185, 0.1719, 0.1833], ["O", 0.8917, 0.867, 0.9963], ["O", 0.7016, 0.8684, 0.184], ["O", 0.4545, 0.5043, 0.476], ["Mg", 0.1343, 0.7789, 0.7493], ["Dy", 0.0324, 0.9341, 0.1163], ["O", 0.7629, 0.9044, 0.6808], ["Dy", 0.3661, 0.6995, 0.3281], ["Dy", 0.7545, 0.5125, 0.9926], ["O", 0.9432, 0.407, 0.5605], ["O", 0.1253, 0.6052, 0.8165], ["Dy", 0.0433, 0.5614, 0.2309], ["O", 0.6569, 0.5602, 0.1645], ["O", 0.948, 0.8423, 0.256], ["Dy", 0.7, 0.8806, 0.9967], ["O", 0.4737, 0.1936, 0.4974], ["O", 0.3989, 0.5337, 0.2029], ["O", 0.9017, 0.1224, 0.7036], ["O", 0.3743, 0.2334, 0.0287], ["O", 0.2922, 0.0428, 0.6041], ["O", 0.0689, 0.7122, 0.5919], ["O", 0.8507, 0.344, 0.0278], ["Dy", 0.9284, 0.9682, 0.8284], ["Mg", 0.5035, 0.5876, 0.0845], ["Dy", 0.5091, 0.6822, 0.8467], ["Mg", 0.4614, 0.086, 0.9561], ["O", 0.1147, 0.9666, 0.7711], ["O", 0.7875, 0.5929, 0.6165], ["O", 0.6584, 0.3391, 0.7088], ["Mg", 0.2416, 0.6351, 0.9533], ["O", 0.1231, 0.5297, 0.0509], ["O", 0.9075, 0.508, 0.8613], ["O", 0.1038, 0.3981, 0.3057], ["O", 0.1492, 0.7875, 0.0203], ["O", 0.9969, 0.0872, 0.978], ["Dy", 0.627, 0.199, 0.3838], ["Dy", 0.182, 0.1243, 0.9444], ["Dy", 0.4867, 0.3629, 0.8291], ["Mg", 0.755, 0.736, 0.7307], ["O", 0.3133, 0.1607, 0.3182], ["O", 0.5053, 0.3003, 0.2756], ["O", 0.5725, 0.7034, 0.3588], ["O", 0.486, 0.0168, 0.1073], ["O", 0.3426, 0.7567, 0.5098], ["O", 0.7246, 0.135, 0.2247], ["Dy", 0.1321, 0.1971, 0.258], ["Dy", 0.6125, 0.4967, 0.6074], ["O", 0.1352, 0.2809, 0.0797], ["Dy", 0.821, 0.2738, 0.6271], ["Mg", 0.432, 0.1526, 0.6507], ["Dy", 0.3704, 0.9183, 0.7318], ["Mg", 0.41, 0.6404, 0.6107], ["O", 0.5475, 0.9063, 0.8587], ["O", 0.4065, 0.7114, 0.0141], ["O", 0.0081, 0.9833, 0.5048], ["O", 0.3556, 0.3074, 0.6728]]}, "run_times": ["r²SCAN and HSE06 on the channel's crystal in our DFT code (4 atoms): 11 s on 16 vCPUs (Intel Xeon).", "melt, quench and vibrations of the glass with PET-MAD, 6 runs (101 atoms): 882 to 2,712 s each on 4 vCPUs (AMD EPYC, Intel Xeon).", "r²SCAN relaxation of the glass in our DFT code, 6 runs (101 atoms): 106 to 504 s each on 16 vCPUs (AMD EPYC, Intel Xeon).", "levels of the glass in our DFT code, once with HSE06 and twice with dielectric-dependent PBE0, 6 runs (101 atoms): 203 to 520 s each on 16 vCPUs (AMD EPYC, Intel Xeon).", "melt and quench of the insulator on the channel with PET-MAD, 10 runs (285 atoms): 888 to 1,859 s each on 16 vCPUs (AMD EPYC, Intel Xeon).", "r²SCAN relaxation of the stack in our DFT code, 10 runs (375 atoms): 327 to 2,000 s each on 16 vCPUs (AMD EPYC, Intel Xeon)."]}